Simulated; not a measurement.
{"formula": "MgNb4Ru5", "space_group": "P4/mmm", "property": "plasma frequency and Fermi velocity", "method": {"name": "r²SCAN", "program": "The DFT code and BoltzTraP2 26.3.1", "known_error": "In our tests on 28 metals, its plasma frequencies missed the measured ones by 13% in the median and were mostly too high, most of all in the magnets Fe and FeSn, at 1.7 and 2.6 times the measured."}, "notes": ["BoltzTraP2 interpolated the bands from 840 irreducible k-points. The sums over the Fermi surface are at 300 K, without spin–orbit coupling. The plasma frequency is Drude's, unscreened. All electrons are taken to have one mean free path λ, which isn't calculated. Correlations that make electrons heavier are left out.", "These are the figures of the magnetic order that is given, and can change much with that order.", "The remaining notes are on the crystal's structure and ground state.", "r²SCAN can give a metal moments that are too large, or that the real one lacks, and can choose the wrong order."], "caution": "The crystal's structure or ground state is in some doubt; see the notes after the results.", "structure": {"cell": {"a": 3.161, "c": 15.715}, "sites": [["Mg", "1a", 0, 0, 0], ["Nb", "2g", 0, 0, 0.1951], ["Nb", "2g", 0, 0, 0.3996], ["Ru", "1d", 0.5, 0.5, 0.5], ["Ru", "2h", 0.5, 0.5, 0.1073], ["Ru", "2h", 0.5, 0.5, 0.3003]], "relaxed_in": "r²SCAN", "starting_structure": "a calculated one from the Alexandria database"}, "values": {"plasma_frequency_eV": 3.62, "rms_fermi_velocity_1e5_m_per_s": 3.25, "resistivity_times_mean_free_path_1e-16_ohm_m2": 14.0, "lowest_plasma_frequency_eV": 1.62, "highest_plasma_frequency_eV": 4.28, "resistivity_times_mean_free_path_along_best_axis_1e-16_ohm_m2": 10.1, "resistivity_times_mean_free_path_along_worst_axis_1e-16_ohm_m2": 65.9, "spin_polarisation_of_current_percent": -2}, "ground_state": {"method": "r²SCAN", "program": "dft", "energy_above_hull_meV_per_atom": 52, "magnetic_order": "ferromagnetic", "kind_of_order_is_decided_in_this_method": false}, "notes_on_the_results": {"notes": ["The plasma frequency is 4.28 eV in the ab plane and 1.62 along c, with a root mean square of 3.62.", "The resistivity times λ is 10.1 × 10⁻¹⁶ Ω m² in the ab plane and 65.9 along c, with a harmonic mean of 14.0.", "The mean plasma frequency is 2.53 eV for the majority spin and 2.59 eV for the minority spin, which add in squares. In these sums the two spins have 0.55 and 0.20 states per eV and atom, with root-mean-square velocities of 2.65 and 4.49 × 10⁵ m/s. With one relaxation time, the current's spin polarisation is 2%, in favour of the minority spin.", "The remaining notes are on the crystal's structure and ground state.", "The magnetic order is undecided, since the lowest states are too close to rank with confidence.", "The ground state leaves out spin–orbit coupling, which is strong on Ru, and can change or remove the moments, and with them the order and any gap."]}, "run_times": {"this_property": ["r²SCAN single point with band energies, 8 runs (10 atoms, 576 k-points, spin-polarised): from 16 s (bands at 63 k-points) to 38 s (bands at 320 k-points) on 16 vCPUs (AMD EPYC), summing to 3.6 min.", "BoltzTraP2, band interpolation and Boltzmann transport, 4 runs (10 atoms): from 7 s (21 bands, 63 irreducible k-points) to 14 s (25 bands, 840 irreducible k-points) on 4 vCPUs (AMD EPYC), summing to 39 s.", "Together these used 61 vCPU-minutes."]}}